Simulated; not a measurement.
{"formula": "BaPdBr5", "space_group": "C2/c", "property": "band gap", "method": {"name": "HSE06, without phonons or spin–orbit coupling", "program": "dft", "known_error": "In our tests HSE06 closed several narrow gaps, of up to 0.3 eV, and an optical one of 0.75 eV. A zero can also be false where the real crystal has a lower symmetry."}, "notes": ["The calculation keeps the crystal's symmetry, so it could miss a gap that needs orbitals or charges to order, or atoms to pair."], "caution": "The crystal's structure or ground state is in some doubt; see the notes after the results.", "values": {"band_gap_eV": 0.0}, "structure": {"cell": {"a": 11.764, "b": 6.86, "c": 10.997, "beta": 113.56}, "sites": [["Ba", "4e", 0, 0.4833, 0.25], ["Pd", "4a", 0, 0, 0], ["Br", "4e", 0, 0.9722, 0.25], ["Br", "8f", 0.1237, 0.3017, 0.5483], ["Br", "8f", 0.1873, 0.1979, 0.115]], "relaxed_in": "r²SCAN+rVV10", "starting_structure": "a calculated one from the Alexandria database"}, "ground_state": {"method": "r²SCAN+rVV10", "program": "dft", "energy_above_hull_meV_per_atom": 31, "band_gap_eV": 0.0, "magnetic_order": "none"}, "notes_on_the_results": {"notes": ["The valence and conduction bands overlap, by at least 0.10 eV.", "The remaining notes are on the crystal's structure and ground state.", "The crystal's relaxation moved far from the starting structure.", "The crystal's strongest bonds, judged by their lengths, formed layers before its relaxation, and now form a three-dimensional network.", "The ground state's bands, in r²SCAN+rVV10, touch or overlap only slightly, and that functional can close a real gap."]}, "run_times": {"this_property": ["HSE06 single point with band energies (14 atoms, 48 k-points, bands at 6 k-points): 36 s on 32 vCPUs (Intel Xeon).", "HSE06 single point (14 atoms, 48 k-points): 24 s on 32 vCPUs (Intel Xeon).", "Together these used 32 vCPU-minutes."]}}